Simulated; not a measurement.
{"formula": "La3PoI7", "space_group": "P3m1", "property": "electric field gradients and quadrupole couplings", "method": {"name": "r²SCAN+rVV10", "program": "dft", "known_error": "In our tests on 74 crystals, 83 quadrupole couplings of various elements lay typically 10% from the measured ones, and within 25% four times in five, though small ones can be far off."}, "notes": ["The gradients are for atoms at rest. Vzz is the tensor's principal value of largest size. A coupling is the size of eQVzz/h, for the isotope's tabulated quadrupole moment Q (Stone, IAEA, INDC(NDS)-0833, 2021). A site's number counts its element's sites in the structure's order.", "Spin–orbit coupling is left out, which can move the gradients at and beside Po and I. In our tests it moved some heavy elements' by next to nothing, and Bi's in Bi₂Se₃ by over half.", "We haven't compared a gradient at Po with measurement, so the known error doesn't cover it.", "The remaining notes are on the crystal's structure and ground state.", "Nearly all the compounds of Po from which the hull is built are copies of like elements' compounds, so a missing competing phase is likelier than usual.", "Without spin–orbit coupling, the gap in r²SCAN+rVV10 of a compound of Pb, Bi or Po can be far wider than the real one, as it is in PbTe and Bi₂Te₃.", "With spin–orbit coupling a gap in r²SCAN+rVV10 is usually too narrow, so it needn't be nearer the real one than the gap without."], "values": {"sites": {"La": {"Vzz_1e21_V_per_m2": 2.48, "asymmetry": 0.22, "isotope": "139La", "quadrupole_coupling_size_MHz": 12.3, "highest_NQR_line_MHz": 2.63}, "Po": {"Vzz_1e21_V_per_m2": 10.7, "asymmetry": 0.0}, "I1": {"Vzz_1e21_V_per_m2": -1.73, "asymmetry": 0.0, "Vzz_axis": "along c", "isotope": "127I", "quadrupole_coupling_size_MHz": 28.8, "highest_NQR_line_MHz": 8.63}, "I2": {"Vzz_1e21_V_per_m2": -12.8, "asymmetry": 0.04, "Vzz_axis": "at 90° to its shortest bond (to La)", "isotope": "127I", "quadrupole_coupling_size_MHz": 213, "highest_NQR_line_MHz": 64.0}, "I3": {"Vzz_1e21_V_per_m2": -12.7, "asymmetry": 0.29, "Vzz_axis": "at 90° to its shortest bond (to La)", "isotope": "127I", "quadrupole_coupling_size_MHz": 211, "highest_NQR_line_MHz": 62.2}}}, "structure": {"cell": {"a": 9.187, "c": 6.974}, "sites": [["La", "3d", 0.1626, 0.8374, 0], ["Po", "1a", 0, 0, 0.2672], ["I", "1b", "1/3", "2/3", 0.7285], ["I", "3d", 0.4976, 0.5024, 0.2483], ["I", "3d", 0.8333, 0.1667, 0.7409]], "relaxed_in": "r²SCAN+rVV10", "starting_structure": "a guess, made by putting other elements into another crystal's structure, with its cell estimated from like compounds, by learned potentials and a fit to DFT's volumes"}, "ground_state": {"method": "r²SCAN+rVV10", "program": "dft", "energy_above_hull_meV_per_atom": 91, "magnetic_order": "none"}, "notes_on_the_results": {"notes": ["By Löwdin's projections, I1's p orbital along the axis of Vzz holds 1.77 electrons, and the two across it 1.76 each on average; I2's p orbital along the axis of Vzz holds 1.85 electrons, and the two across it 1.73 each on average; I3's p orbital along the axis of Vzz holds 1.84 electrons, and the two across it 1.73 each on average. These counts move charge from anions to cations, so they compare only between sites with like neighbours, and to about 0.03 electron. In our tests an imbalance of under 0.2 electron followed the gradient poorly."]}, "run_times": {"this_property": ["r²SCAN+rVV10 single point with electric field gradients (11 atoms, 96 k-points): 1.7 min on 4 vCPUs (Intel Xeon).", "r²SCAN+rVV10 single point (11 atoms, 96 k-points): 2.2 min on 4 vCPUs (Intel Xeon).", "Together these used 16 vCPU-minutes."]}}